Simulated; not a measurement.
{"formula": "Ba3Pd2O7", "space_group": "I4/mmm", "property": "band gap", "method": {"name": "HSE06, without phonons or spin–orbit coupling", "program": "dft", "known_error": "In our tests HSE06 closed several narrow gaps, of up to 0.3 eV, and an optical one of 0.75 eV. A zero can also be false where the real crystal has a lower symmetry."}, "notes": ["The calculation keeps the crystal's symmetry, so it could miss a gap that needs orbitals or charges to order, or atoms to pair."], "structure": {"cell": {"a": 4.074, "c": 21.165}, "sites": [["Ba", "2a", 0, 0, 0], ["Ba", "4e", 0, 0, 0.1822], ["Pd", "4e", 0, 0, 0.4032], ["O", "2b", 0, 0, 0.5], ["O", "4e", 0, 0, 0.309], ["O", "8g", 0, 0.5, 0.0957]], "relaxed_in": "r²SCAN", "starting_structure": "a calculated one from the Alexandria database"}, "values": {"band_gap_eV": 0.0}, "ground_state": {"method": "r²SCAN", "program": "dft", "energy_above_hull_meV_per_atom": 90, "band_gap_eV": 0.0, "magnetic_order": "none"}, "run_times": {"this_property": ["HSE06 single point with band energies (12 atoms, 147 k-points, bands at 7 k-points): 29 s on 16 vCPUs (AMD EPYC).", "HSE06 single point (12 atoms, 147 k-points): 20 s on 16 vCPUs (AMD EPYC).", "Together these used 13 vCPU-minutes."]}}